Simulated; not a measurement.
{"formula": "Os2AsP3", "space_group": "Pm", "property": "effective masses", "method": {"name": "r²SCAN without spin–orbit coupling or phonons, as the bare bands' conductivity masses, averaged over each edge's carriers at 300 K", "program": "The DFT code and BoltzTraP2 26.3.1", "known_error": "We have no test on the edges of a gap that may lie between d levels, whose masses depend strongly on the functional."}, "notes": ["A carrier's mass is the harmonic mean over directions.", "The distance to the next band is the least at one k-point, among the states within 0.1 eV of the edge.", "Spin–orbit coupling on its heavy atoms can change the masses markedly.", "Coordinates of k are in the reciprocal axes of the conventional cell.", "The remaining notes are on the crystal's structure and ground state.", "With spin–orbit coupling a gap in r²SCAN is usually too narrow, so it needn't be nearer the real one than the gap without."], "structure": {"cell": {"a": 5.183, "b": 2.967, "c": 5.987, "beta": 90.88}, "sites": [["Os", "1a", 0, 0, 0], ["Os", "1b", 0.484, 0.5, 0.5133], ["As", "1a", 0.8343, 0, 0.3805], ["P", "1a", 0.1685, 0, 0.6429], ["P", "1b", 0.3313, 0.5, 0.1354], ["P", "1b", 0.6594, 0.5, 0.8814]], "relaxed_in": "r²SCAN", "starting_structure": "a calculated one from the Open Quantum Materials Database"}, "values": {"electron_mass_mₑ": 0.77, "electron_masses_by_direction_mₑ": {"at 18° from the normal to the bc plane": 0.49, "along b": 0.85, "at 18° from c": 1.5}, "electron_density_of_states_mass_mₑ": 1.4, "effective_density_of_conduction_states_at_300_K_per_cm3": 4.2e+19, "conduction_bottom_at": "near k = (0, 0.18, 0)", "distance_to_the_next_conduction_band_eV": 0.34, "hole_mass_mₑ": 1.1, "hole_masses_by_direction_mₑ": {"at 5° from a": 0.84, "along b": 1.1, "at 5° from the normal to the ab plane": 1.7}, "hole_density_of_states_mass_mₑ": 2.2, "effective_density_of_valence_states_at_300_K_per_cm3": 8.1e+19, "valence_top_at": "near k = (0, 0.17, 0.48)", "distance_to_the_next_valence_band_eV": 0.16}, "ground_state": {"method": "r²SCAN", "program": "dft", "energy_above_hull_meV_per_atom": 13, "magnetic_order": "none"}, "notes_on_the_results": {"notes": ["The remaining notes are on the crystal's structure and ground state.", "At its size, the gap in r²SCAN is typically 20 to 40% too narrow, by our tests, and can be under half the real one."]}, "run_times": {"this_property": ["r²SCAN single point with band energies, 6 runs (6 atoms, 240 k-points): from 19 s (bands at 2 k-points) to 40 s (bands at 320 k-points) on 4 vCPUs (Intel Xeon), summing to 2.8 min.", "BoltzTraP2, band interpolation and Boltzmann transport (6 atoms, 4 bands, 665 irreducible k-points): 9 s on 4 vCPUs (Intel Xeon).", "Together these used 12 vCPU-minutes."]}}